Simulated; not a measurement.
{"formula": "Tl2CaPtO6", "space_group": "P2_1/c", "property": "electric field gradients and quadrupole couplings", "method": {"name": "r²SCAN", "program": "dft", "known_error": "In our tests on 74 crystals, 83 quadrupole couplings of various elements lay typically 10% from the measured ones, and within 25% four times in five, though small ones can be far off."}, "notes": ["The gradients are for atoms at rest. Vzz is the tensor's principal value of largest size. A coupling is the size of eQVzz/h, for the isotope's tabulated quadrupole moment Q (Stone, IAEA, INDC(NDS)-0833, 2021). A site's number counts its element's sites in the structure's order.", "Spin–orbit coupling is left out, which can move the gradients at and beside Tl and Pt. In our tests it moved some heavy elements' by next to nothing, and Bi's in Bi₂Se₃ by over half.", "We haven't compared a gradient at Tl with measurement, so the known error doesn't cover it."], "caution": "Some of these results are doubtful; see the notes after them.", "structure": {"cell": {"a": 5.627, "b": 5.702, "c": 9.834, "beta": 124.52}, "sites": [["Tl", "4e", 0.2216, 0.0422, 0.7354], ["Ca", "2a", 0, 0, 0], ["Pt", "2d", 0.5, 0, 0.5], ["O", "4e", 0.1566, 0.1725, 0.4522], ["O", "4e", 0.2418, 0.7178, 0.4124], ["O", "4e", 0.3994, 0.0922, 0.2764]], "relaxed_in": "r²SCAN", "starting_structure": "a calculated one from the Alexandria database"}, "values": {"sites": {"Tl": {"Vzz_1e21_V_per_m2": -21.4, "asymmetry": 0.69}, "Ca": {"Vzz_1e21_V_per_m2": 3.68, "asymmetry": 0.85, "isotope": "43Ca", "quadrupole_coupling_size_MHz": 3.63, "highest_NQR_line_MHz": 0.718}, "Pt": {"Vzz_1e21_V_per_m2": null}, "O1": {"Vzz_1e21_V_per_m2": 8.27, "asymmetry": 0.61, "Vzz_axis": "at 20° to its shortest bond (to Pt)", "isotope": "17O", "quadrupole_coupling_size_MHz": 5.12, "highest_NQR_line_MHz": 1.44}, "O2": {"Vzz_1e21_V_per_m2": 9.82, "asymmetry": 0.81, "Vzz_axis": "at 16° to its shortest bond (to Pt)", "isotope": "17O", "quadrupole_coupling_size_MHz": 6.08, "highest_NQR_line_MHz": 1.66}, "O3": {"Vzz_1e21_V_per_m2": -10.2, "asymmetry": 0.35, "Vzz_axis": "at 83° to its shortest bond (to Pt)", "isotope": "17O", "quadrupole_coupling_size_MHz": 6.29, "highest_NQR_line_MHz": 1.84}}}, "ground_state": {"method": "r²SCAN", "program": "dft", "energy_above_hull_meV_per_atom": 40, "magnetic_order": "none"}, "notes_on_the_results": {"notes": ["In 10²¹ V/m², Vzz comes out as −5.24 (asymmetry 0.74) at Pt. That isn't given as a value, since it's what is left of large parts that cancel, on which our codes have disagreed.", "By Löwdin's projections, O1's p orbital along the axis of Vzz holds 1.52 electrons, and the two across it 1.70 each on average; O2's p orbital along the axis of Vzz holds 1.49 electrons, and the two across it 1.71 each on average; O3's p orbital along the axis of Vzz holds 1.80 electrons, and the two across it 1.55 each on average. These counts move charge from anions to cations, so they compare only between sites with like neighbours, and to about 0.03 electron. In our tests such counts followed large changes of a gradient, but not always those of about 10%.", "Where the asymmetry is near 1, Vzz's sign and axis say little.", "The remaining notes are on the crystal's structure and ground state.", "In r²SCAN, a gap as narrow as this crystal's is often half the real one, or less."]}, "run_times": {"this_property": ["r²SCAN single point with electric field gradients (20 atoms, 150 k-points): 12 s on 16 vCPUs (Intel Xeon).", "r²SCAN single point (20 atoms, 150 k-points): 16 s on 16 vCPUs (Intel Xeon).", "Together these used 7.5 vCPU-minutes."]}}